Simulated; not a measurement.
{"formula": "BaZnAsO", "space_group": "P-3m1", "property": "plasma frequency and Fermi velocity", "method": {"name": "r²SCAN", "program": "The DFT code and BoltzTraP2 26.3.1", "known_error": "In our tests on 28 metals, its plasma frequencies missed the measured ones by 13% in the median and were mostly too high, most of all in the magnets Fe and FeSn, at 1.7 and 2.6 times the measured."}, "caution": "Some of these results are doubtful; see the notes after them.", "values": {"plasma_frequency_eV": null, "rms_fermi_velocity_1e5_m_per_s": null, "resistivity_times_mean_free_path_1e-16_ohm_m2": null}, "structure": {"cell": {"a": 4.423, "c": 10.302}, "sites": [["Ba", "2d", "1/3", "2/3", 0.1387], ["Zn", "2d", "1/3", "2/3", 0.6672], ["As", "2c", 0, 0, 0.3815], ["O", "2d", "1/3", "2/3", 0.8728]], "relaxed_in": "r²SCAN", "starting_structure": "a calculated one from the Alexandria database"}, "ground_state": {"method": "r²SCAN", "program": "dft", "energy_above_hull_meV_per_atom": 94, "magnetic_order": "none"}, "notes_on_the_results": {"notes": ["BoltzTraP2 interpolated the bands from 6341 irreducible k-points. The sums over the Fermi surface are at 300 K, without spin–orbit coupling. The plasma frequency is Drude's, unscreened. All electrons are taken to have one mean free path λ, which isn't calculated. Correlations that make electrons heavier are left out. The figures below failed a check, so they are only a guide, and aren't given as values.", "The plasma frequency is 0.47 eV in the ab plane and 0.11 along c, with a root mean square of 0.39. The root-mean-square velocity is 2.76 × 10⁵ m/s. On their own k-mesh, these sums have 0.017 states per eV and atom at the Fermi level.", "The resistivity times λ is 764 × 10⁻¹⁶ Ω m² in the ab plane and 9800 along c, with a harmonic mean of 1100. A product of over 999 isn't given as a value, since it is only rough, and the k-mesh's noise can make it far too low.", "With under 0.02 states per eV and atom at the Fermi level the sums are unsure, since the k-meshes may miss or misjudge such small pockets of carriers. The valence and conduction bands overlap by next to nothing, if at all, so the number of carriers depends strongly on the temperature.", "A plasma frequency under 0.2 eV may be mostly the k-mesh's noise.", "The remaining notes are on the crystal's structure and ground state.", "The ground state's bands, in r²SCAN, touch or overlap only slightly, and that functional can close a real gap."]}, "run_times": {"this_property": ["r²SCAN single point with band energies, 2 runs (8 atoms, 243 k-points): 17 s (bands at 60 k-points) and 24 s (bands at 119 k-points) on 4 vCPUs (AMD EPYC).", "r²SCAN single point with band energies, 11 runs (8 atoms, 243 k-points): from 10 s (bands at 320 k-points) to 41 s (bands at 2,114 k-points) on 16 vCPUs (AMD EPYC), summing to 3.9 min.", "BoltzTraP2, band interpolation and Boltzmann transport, 5 runs (8 atoms, 3 bands): from 2 s (60 irreducible k-points) to 53 s (2,730 irreducible k-points) on 4 vCPUs (AMD EPYC), summing to 69 s.", "BoltzTraP2, band interpolation and Boltzmann transport (8 atoms, 3 bands, 6,341 irreducible k-points): 2.6 min on 32 vCPUs (AMD EPYC).", "Together these used 2.6 vCPU-hours."]}}